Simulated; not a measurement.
{"formula": "Hf5Sn2C3", "space_group": "R-3m", "property": "electric field gradients and quadrupole couplings", "method": {"name": "r²SCAN", "program": "dft", "known_error": "In our tests on 74 crystals, 83 quadrupole couplings of various elements lay typically 10% from the measured ones, and within 25% four times in five, though small ones can be far off."}, "notes": ["The gradients are for atoms at rest. Vzz is the tensor's principal value of largest size. A coupling is the size of eQVzz/h, for the isotope's tabulated quadrupole moment Q (Stone, IAEA, INDC(NDS)-0833, 2021). A site's number counts its element's sites in the structure's order.", "Spin–orbit coupling is left out, which can move the gradients at and beside Hf and Sn. In our tests it moved some heavy elements' by next to nothing, and Bi's in Bi₂Se₃ by over half."], "caution": "Some of these results are doubtful; see the notes after them.", "values": {"sites": {"Hf1": {"Vzz_1e21_V_per_m2": -0.57, "asymmetry": 0.0, "Vzz_axis": "along c", "isotope": "177Hf", "quadrupole_coupling_size_MHz": 46.8, "highest_NQR_line_MHz": 10.0}, "Hf2": {"Vzz_1e21_V_per_m2": 10.3, "asymmetry": 0.0, "Vzz_axis": "along c", "isotope": "177Hf", "quadrupole_coupling_size_MHz": 840, "highest_NQR_line_MHz": 180}, "Hf3": {"Vzz_1e21_V_per_m2": 11.5, "asymmetry": 0.0, "Vzz_axis": "along c", "isotope": "177Hf", "quadrupole_coupling_size_MHz": 935, "highest_NQR_line_MHz": 200}, "Sn": {"Vzz_1e21_V_per_m2": -28.5, "asymmetry": 0.0}, "C1": {"Vzz_1e21_V_per_m2": 0.15, "asymmetry": 0.0}, "C2": {"Vzz_1e21_V_per_m2": 0.38, "asymmetry": 0.0}}}, "structure": {"cell": {"a": 3.33, "c": 51.088}, "sites": [["Hf", "3a", 0, 0, 0], ["Hf", "6c", 0, 0, 0.1905], ["Hf", "6c", 0, 0, 0.2839], ["Sn", "6c", 0, 0, 0.0961], ["C", "3b", 0, 0, 0.5], ["C", "6c", 0, 0, 0.3602]], "relaxed_in": "r²SCAN", "starting_structure": "a calculated one, made by putting other elements into a structure from the Materials Project or the Crystallography Open Database and relaxing it with the learned potential PET-OMat"}, "ground_state": {"method": "r²SCAN", "program": "dft", "energy_above_hull_meV_per_atom": 0, "magnetic_order": "none"}, "notes_on_the_results": {"notes": ["At Hf1, a coarser mesh of k-points changes the gradient by 6%.", "At Sn, C1 and C2, a coarser mesh of k-points may change the gradient by up to a quarter, or by 0.04 × 10²¹ V/m² where it is small."]}, "run_times": {"this_property": ["r²SCAN single point with electric field gradients, 2 runs (10 atoms): 13 s (1,323 k-points) and 27 s (2,704 k-points) on 16 vCPUs (AMD EPYC)."]}}